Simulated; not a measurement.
{"formula": "K2Po", "space_group": "Fm-3m", "property": "refractive index and optical absorption", "method": {"name": "r²SCAN+rVV10 by independent particles, moved to HSE06's gap, without excitons, local fields, phonons or spin–orbit coupling", "program": "dft", "known_error": "In our tests on 54 crystals with direct gaps over 1.2 eV, it missed the refractive index measured below the gap by 3% on average, while Abbe numbers were about a quarter too high, and absorption near the edge was often only half the measured."}, "notes": ["The onsets share the error of HSE06's gap. We have no test against measurement on compounds of Po or At, and in our tests on 56 of Tl, Pb or Bi, HSE06 without spin–orbit coupling missed the measured gap by 0.5 eV on average, and was usually too wide.", "The remaining notes are on the crystal's structure and ground state.", "Nearly all the compounds of Po from which the hull is built are copies of like elements' compounds, so a missing competing phase is likelier than usual.", "Without spin–orbit coupling, the gap in r²SCAN+rVV10 of a compound of Pb, Bi or Po can be far wider than the real one, as it is in PbTe and Bi₂Te₃.", "With spin–orbit coupling a gap in r²SCAN+rVV10 is usually too narrow, so it needn't be nearer the real one than the gap without."], "caution": "Some of these results are doubtful; see the notes after them.", "values": {"refractive_index_at_long_wavelengths": 1.98, "electronic_permittivity": 3.92, "refractive_index_at_589_nm": 2.18, "abbe_number": null, "onset_of_direct_absorption_at_1_per_μm_eV": 2.41, "onset_above_band_gap_eV": 0.05, "onset_of_direct_absorption_at_10_per_μm_eV": 3.15, "direct_absorption_at_589_nm_per_μm": 0, "efficiency_of_an_ideal_solar_cell_0.5_μm_thick_by_direct_absorption_percent": 13.9}, "structure": {"cell": {"a": 8.295}, "sites": [["K", "8c", 0.25, 0.25, 0.25], ["Po", "4a", 0, 0, 0]], "relaxed_in": "r²SCAN+rVV10", "starting_structure": "a guess, made by putting other elements into another crystal's structure, with its cell estimated from like compounds, by learned potentials and a fit to DFT's volumes"}, "ground_state": {"method": "r²SCAN+rVV10", "program": "dft", "energy_above_hull_meV_per_atom": 5, "magnetic_order": "none"}, "notes_on_the_results": {"notes": ["Every transition is moved up by 0.35 eV, which makes the least direct gap 2.40 eV, as in HSE06. The band gap in HSE06 is 2.36 eV, and without phonons nothing is absorbed between the two.", "The transition across r²SCAN+rVV10's least direct gap, at Γ, is allowed: its Kane energy 2|p|²/m is 5.54 eV, as a mean over polarisations. That is summed over the 3 transitions within about 0.03 eV of the lowest.", "Up to 9 eV, the mean ε₂, smoothed by 0.1 eV, has 5 peaks, of which the lowest in energy and the most prominent are 5.6 at 4.3 eV, 5.9 at 5.2 eV, 5.8 at 5.7 eV and 2.5 at 7.1 eV.", "The index rises by 0.2472 from 656 to 486 nm, for an Abbe number of 4.8, which doesn't count, since the crystal absorbs at or near those wavelengths.", "Sunlight (AM1.5G) offers 8.1 mA/cm² above the band gap of 2.36 eV, of which a film 500 nm thick on a mirror, with no reflection at its front, absorbs 7.3. With only the radiative loss of a perfect absorber with that gap, a film's efficiency would be 13.9%.", "Spin–orbit coupling, which is left out, narrows the least direct gap by 0.64 eV, and may move the onsets by as much. The absorption at 589 nm could then be much stronger. A solar cell's efficiency could be far from this one.", "The remaining notes are on the crystal's structure and ground state.", "The crystal lies 5 meV per atom above another structure of this formula, one built by analogy with a form of Rb₂Te, in space group Pnma."]}, "run_times": {"this_property": ["HSE06 single point (3 atoms, 4×4×4 k-mesh): 6 s on 16 vCPUs (Intel Xeon).", "r²SCAN+rVV10 single point with independent-particle optics, 2 runs (3 atoms, 5×5×5 k-mesh): 10 s (1 k-point for the optics, 8 empty bands) and 19 s (24 empty bands, k·p interpolation between the k-points) on 4 vCPUs (Intel Xeon).", "Together these used 3.5 vCPU-minutes."]}}